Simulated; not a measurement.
{"formula": "AgAu2Bi", "space_group": "P4/mmm", "property": "optical response and colour of a metal", "method": {"name": "r²SCAN", "program": "dft", "known_error": "In our tests on 21 metals, its reflectance near 633 nm missed the measured one by 4 percentage points in the median, but by 19 to 28 in copper, TiN and AuAl₂, and in an earlier test by 38 in VN."}, "notes": ["The spectrum is that of independent particles, without local fields or spin–orbit coupling. The free electrons' damping isn't calculated, but taken as 0.1 eV. The transitions between bands are smeared by 0.1 eV, and their lifetimes, which would smooth peaks and dips, are left out.", "A reflectance is a flat surface's at normal incidence, and the colour is that of its mirror reflection in daylight. They and ε are means over polarisations. The film is free-standing and has that mean ε, and the sunlight is AM1.5G. The sphere is far smaller than the wavelength, and a value for a range is a mean over photon energy.", "r²SCAN puts the filled d bands of Ag and Au too high, so any transitions from them begin too low, in a true metal by some tenths of an eV.", "The lowest plasmon is taken as the first energy at which ε₁ rises through zero with an ε₂ under 2, or under 5 if that zero is sharp. The strongest peak of energy loss can lie far higher. Over 8 eV ε₁ often grazes zero, so the plasmon can be many eV wide, and another zero could have counted. Its energy hasn't been tested against measurement."], "values": {"unscreened_plasma_energy_of_free_electrons_eV": 7.26, "least_unscreened_plasma_energy_over_polarisations_eV": 6.99, "polarisation_of_plasmon_and_onset": "along c", "lowest_plasmon_eV": 10.62, "interband_onset_eV": null, "reflectance_percent": {"450 nm": 62, "550 nm": 64, "633 nm": 64, "650 nm": 64}, "permittivity_at_633_nm": {"ε1": -8.9, "ε2": 20}, "interband_ε2": {"0.5 eV": 57, "0.75 eV": 33, "1 eV": 26, "1.25 eV": 24, "1.5 eV": 23, "2 eV": 19, "3 eV": 11, "5 eV": 5.4}, "plasmonic_quality_−ε1/ε2_at_633_nm": 0.45, "colour_CIELAB": {"L*": 84, "a*": -1, "b*": 2, "C*": 2}, "sunlight_absorbed_by_an_opaque_piece_percent": 28, "daylight_through_a_10_nm_film_percent": 22, "width_of_hyperbolic_range_eV": 0.0, "absorption_of_a_small_sphere_in_water_um2_per_um3": {"400 to 700 nm": 16, "700 to 1350 nm": 3.9}, "mean_interband_ε2_from_800_to_2500_nm": 30}, "structure": {"cell": {"a": 4.375, "c": 4.269}, "sites": [["Ag", "1a", 0, 0, 0], ["Au", "2e", 0, 0.5, 0.5], ["Bi", "1c", 0.5, 0.5, 0]], "relaxed_in": "r²SCAN", "starting_structure": "a calculated one from the Alexandria database"}, "ground_state": {"method": "r²SCAN", "program": "dft", "energy_above_hull_meV_per_atom": 131, "magnetic_order": "none"}, "notes_on_the_results": {"notes": ["The free electrons' plasma energy is 7.26 eV (7.0 across c and 7.8 along c). The plasmon is given for light polarised along c, where the crystal conducts best. With the transitions between bands, the lowest plasmon lies at 10.62 eV, where that polarisation's ε₁ rises through zero and ε₂, with the free electrons' part, is 1.9.", "For light polarised along c, the ε₂ of the transitions between bands is already over 1 at 0.3 eV, the lowest energy that is looked at, so no onset is given. A clear window, in which it stays under 1 just above the plasmon, is looked for only where the plasmon lies under 5 eV.", "At 633 nm, depending on the polarisation, it reflects 65% across c and 62% along c, a contrast of 3 points.", "The absorption of a small sphere of it in water has no strong, clear peak between 0.5 and 5 eV, but rises to 96 μm² per μm³ by 5 eV. The sphere's plasmon needs ε₁ near −3.5 and a small ε₂."]}, "run_times": {"this_property": ["r²SCAN single point with independent-particle optics (4 atoms, 686 k-points, 62 bands, k·p interpolation between the k-points): 60 s on 4 vCPUs (Intel Xeon)."]}}